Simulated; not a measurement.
{"film": "amorphous In–Ga–Zn oxide (In:Ga:Zn = 3:1:2)", "defect": "an oxygen vacancy", "method": "Plane-wave PAW DFT in VASP 6.6.1, with the potentials In_d, Ga_d_GW, Zn, O and H, at 450 eV, in a periodic amorphous cell of about 72 metal atoms, made self-consistent at the one k-point (¼, ¼, ¼). Each run begins with a rough one in PBEsol, which in a charged cell gives a BRMIX warning, as it starts from neutral atoms. Every run is a single point at a structure that r²SCAN relaxed in our DFT code, in a cell that a learned potential had quenched. A defect's structure is a minimum from a search about one site. It needn't be the lowest there, nor its charge the stable one. The cell has one defect for about 100 O, and a uniform background cancels any charge. Its O are matched to the perfect film's by the least movement, which also names any vacant site, and a distance from the defect is from the nearest of that site and its H. r²SCAN and LAK are meta-GGAs, and HSE06 is a screened hybrid. A quadrupole coupling, as NMR sees it, is C_Q = eQV_zz/h, where V_zz is the largest principal value in size of the electric field gradient at the nucleus, with the atoms at rest and no spin. η is that tensor's asymmetry, from 0 to 1, and near 1 the sign of C_Q means little. Q is 2.85783 for ²H, −25.58 for ¹⁷O, 772 for ¹¹⁵In, 107 for ⁷¹Ga and 122 for ⁶⁷Zn, in mb (Pyykkö, Mol. Phys. 116, 1328, 2018), the last good to 8%. The cores are frozen, so their polarisation is left out. The atoms described are any H, any hydroxyl's O, the nearest metal to any H on metal and, where electrons are trapped, the nearby metal or pair of metals whose spheres gain most s electrons in r²SCAN. Beside an H, those must also match the metals that hold the electrons in our DFT code. If that leaves no O or no metal, the most changed one is added, which is that within 4 Å whose 1s level the defect moves most, up or down. In, Ga and Zn count as bonded to O within 2.65, 2.35 and 2.5 Å, and to H within 2.45, 2.2 and 2.25, and H to O within 1.3.", "film's_making": "The film is modelled by 7 cubic, periodic and stoichiometric cells of 168 atoms, with no surface and no hydrogen of their own. A learned potential cooled each from a melt, at 10 K/ps from 1,900 to 700 K, at no pressure. 1 more of this film's cells was dropped for beginning to crystallise. r²SCAN relaxed the cells to zero pressure, though a cube keeps a shear stress of about 1 GPa, and aged them: it put a vacancy (neutral, and +2) or a proton at each O, or a hydride beside each metal atom, relaxed, undid that and relaxed again, and kept any form that was over 0.04 eV lower with no O–O or metal–metal bond. A wider search can still find lower ones. A sputtered or ALD film isn't made so, and its structure may differ.", "known_errors": "Against PySCF's r²SCAN with all electrons in 11 small molecules, the gradients at In, Ga and Zn were on average 10 to 12% too small with the usual potentials, and 2 to 4% with semicore ones, which free the next s and p shells. With either they were about 4% too small at O, and 3% too large at H. In four cells of amorphous InGaZnO₄, semicore potentials raised In's by 10%, Ga's by 9% and Zn's by 4%. No value here is corrected for that. In five defects' cells with the usual potentials, a cutoff of 600 eV or four k-points moved an element's in r²SCAN by under 1% on average. No larger cell was tried, and no second code has repeated a film.", "lab_check": "Against seven measured couplings of Zn, Ga and O in crystalline oxides and hydroxides, r²SCAN's median miss was 20%, which misses our bar of 15%, LAK's 20% and HSE06's 18%. r²SCAN's were 20 to 26% too small at three Ga, 43% at the one Zn, and up to 17% too large at three O. With semicore potentials, which we tried afterwards, its median miss was 18%. We found none at In or H, or in a film.", "series": "Quadrupole couplings: oxygen vacancies in amorphous In–Ga–Zn oxide (In:Ga:Zn = 3:1:2)", "cell": {"name": "cell 5, site 165", "atoms_with_no_defect": "In36 Ga12 Zn24 O96", "side_Å": 13.01, "film's_density_g/cm³": 6.19}, "charge": "+2", "metals_about_the_vacant_site_in_the_perfect_film": "InGaZn2", "atoms_within_4_Å_of_the_defect_or_described_below,_by_their_numbers_in_this_cell,_xyz_in_Å": "the vacant site: 0.00 0.00 0.00; Zn 64: -0.24 2.15 -1.50; O 139: -0.99 -1.48 2.18; Zn 48: 2.58 1.20 0.31; O 112: -0.94 1.65 2.16; O 121: 0.25 0.74 -2.82; O 100: 1.47 2.50 -0.63; Ga 44: -1.98 0.09 2.37; In 5: -0.47 -2.67 -1.56; O 105: -1.97 2.41 -0.52; O 164: 1.41 -2.05 -2.16; O 147: -2.02 -1.38 -2.26; O 78: 0.72 -3.30 0.15; In 23: 2.61 -2.11 -0.49; O 117: 2.06 1.76 2.15; Ga 43: -3.19 -1.34 -0.54; O 102: 3.51 -0.25 -0.35; O 136: -3.31 -0.48 1.20; O 91: -2.18 -2.93 -0.30; Ga 37: -1.85 3.08 1.22; Zn 56: 0.49 1.53 3.48", "about_this_form": ["The film doesn't go back once this defect is undone, so its changes include a lasting rearrangement."], "nuclei": [{"nucleus": "¹⁷O of atom 112", "is": "the most changed O within 4 Å", "neighbours_(and_how_many_O_each_metal_has)": "Ga at 1.89 Å (4 O), Zn at 1.95 Å (4 O), Ga at 1.95 Å (5 O)", "from_the_defect_Å": 2.87, "in_the_perfect_film": "Ga at 1.87 Å (4 O), Zn at 1.99 Å (4 O), Zn at 2.14 Å (4 O), Ga at 2.14 Å (5 O)", "moved_from_there_Å": 0.16, "in_the_perfect_film_in_r²SCAN": {"C_Q_MHz": 3.4, "η": 0.67}, "C_Q_MHz": {"r²SCAN": 6.18, "LAK": 5.76, "HSE06": 6.38}, "η": {"r²SCAN": 0.4, "LAK": 0.43, "HSE06": 0.41}}, {"nucleus": "⁶⁷Zn of atom 48", "is": "the most changed metal within 4 Å", "neighbours": "O at 1.85, 1.94, 1.99 and 2.28 Å; nearest metal Zn at 2.78 Å", "from_the_defect_Å": 2.86, "in_the_perfect_film": "O at 1.87, 1.97, 1.98 and 2.01 Å; nearest metal Zn at 2.85 Å", "moved_from_there_Å": 0.92, "in_the_perfect_film_in_r²SCAN": {"C_Q_MHz": -14.0, "η": 0.38}, "C_Q_MHz": {"r²SCAN": 39.7, "LAK": 40.3, "HSE06": 40.2}, "η": {"r²SCAN": 0.74, "LAK": 0.72, "HSE06": 0.79}}], "other_atoms_within_4_Å": {"columns": "the atom (and its neighbours), its distance from the defect in Å, C_Q in MHz in the perfect film in r²SCAN, the same here in r²SCAN, LAK and HSE06, and η here in r²SCAN", "rows": ["Zn 64 (4 O, was 5 O) 2.63 -7.7 15.1 15.5 15.6 0.76", "O 139 (In2Ga) 2.81 5.19 4.15 3.73 4.39 0.76", "O 121 (In2Zn) 2.92 5.57 6.40 5.99 6.62 0.48", "O 100 (GaZn3) 2.96 -3.87 3.27 3.13 3.39 0.53", "Ga 44 (4 O) 3.09 12.1 11.3 11.3 11.7 0.97", "In 5 (5 O) 3.13 -171 348 342 365 0.61", "O 105 (GaZn2, was InGaZn2) 3.15 3.39 4.54 4.36 4.65 0.76", "O 164 (In2Ga) 3.29 5.91 4.87 4.46 5.13 0.07", "O 147 (In2GaZn) 3.33 2.64 -2.37 -2.22 -2.45 0.43", "O 78 (In2Zn2) 3.38 2.65 3.41 3.17 3.58 0.35", "In 23 (5 O, was 4 O) 3.39 239 279 274 294 0.56", "O 117 (GaZn3) 3.46 -2.29 3.46 3.17 3.60 0.33", "Ga 43 (5 O) 3.51 -18.6 -23.6 -23.8 -24.4 0.39", "O 102 (InZn2) 3.54 3.96 3.52 3.19 3.74 0.54", "O 136 (In2Ga2) 3.55 3.45 3.29 3.25 3.31 0.62", "O 91 (In2Ga, was In2GaZn) 3.66 2.36 3.24 2.95 3.44 0.26", "Ga 37 (5 O) 3.80 32.7 -9.4 -9.6 -9.8 0.96", "Zn 56 (4 O) 3.83 -12.0 -15.6 -15.9 -16.2 0.89"]}, "run_times": ["r²SCAN ground state, with core levels and field gradients, in VASP, 2 runs (167 to 168 atoms): 540 to 627 s each on 16 vCPUs (AMD EPYC, Intel Xeon).", "LAK ground state, with core levels and field gradients, in VASP (167 atoms): 721 s on 16 vCPUs (Intel Xeon).", "HSE06 ground state, with core levels and field gradients, in VASP (167 atoms): 2,200 s on 16 vCPUs (Intel Xeon)."]}